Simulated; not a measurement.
{"formula": "Ca2Au2Pb", "space_group": "P4/mbm", "property": "optical response and colour of a metal", "method": {"name": "r²SCAN", "program": "dft", "known_error": "In our tests on 21 metals, its reflectance near 633 nm missed the measured one by 4 percentage points in the median, but by 19 to 28 in copper, TiN and AuAl₂, and in an earlier test by 38 in VN."}, "notes": ["The spectrum is that of independent particles, without local fields or spin–orbit coupling. The free electrons' damping isn't calculated, but taken as 0.1 eV. The transitions between bands are smeared by 0.1 eV, and their lifetimes, which would smooth peaks and dips, are left out.", "r²SCAN puts the filled d bands of Au too high, so any transitions from them begin too low, in a true metal by some tenths of an eV.", "The lowest plasmon is taken as the first energy at which ε₁ rises through zero with an ε₂ under 2, or under 5 if that zero is sharp. The strongest peak of energy loss can lie far higher. Over 8 eV ε₁ often grazes zero, so the plasmon can be many eV wide, and another zero could have counted. Its energy hasn't been tested against measurement."], "values": {"unscreened_plasma_energy_of_free_electrons_eV": 5.22, "least_unscreened_plasma_energy_over_polarisations_eV": 4.69, "polarisation_of_plasmon_and_onset": "along c", "lowest_plasmon_eV": 10.6, "interband_onset_eV": null, "reflectance_percent": {"450 nm": 55, "550 nm": 57, "633 nm": 69, "650 nm": 70}, "permittivity_at_633_nm": {"ε1": -8.1, "ε2": 18}, "interband_ε2": {"0.5 eV": 60, "0.75 eV": 33, "1 eV": 19, "1.25 eV": 14, "1.5 eV": 14, "2 eV": 17, "3 eV": 6.0, "5 eV": 4.2}, "plasmonic_quality_−ε1/ε2_at_633_nm": 0.44, "colour_CIELAB": {"L*": 82, "a*": 5, "b*": 4, "C*": 6}, "sunlight_absorbed_by_an_opaque_piece_percent": 33, "daylight_through_a_10_nm_film_percent": 39, "width_of_hyperbolic_range_eV": 0.0, "absorption_of_a_small_sphere_in_water_um2_per_um3": {"400 to 700 nm": 25, "700 to 1350 nm": 4.8}, "mean_interband_ε2_from_800_to_2500_nm": 25}, "structure": {"cell": {"a": 8.086, "c": 3.808}, "sites": [["Ca", "4g", 0.1738, 0.6738, 0], ["Au", "4h", 0.3771, 0.8771, 0.5], ["Pb", "2b", 0, 0, 0.5]], "relaxed_in": "r²SCAN", "starting_structure": "a measured one from the Crystallography Open Database"}, "ground_state": {"method": "r²SCAN", "program": "dft", "energy_above_hull_meV_per_atom": 0, "magnetic_order": "none"}, "notes_on_the_results": {"notes": ["A reflectance is a flat surface's at normal incidence, and the colour is that of its mirror reflection in daylight. They and ε are means over polarisations. The film is free-standing, and the sunlight is AM1.5G. The sphere is far smaller than the wavelength, and a value for a range is a mean over photon energy.", "The crystal is so anisotropic that the film is calculated from the whole tensor of ε, and not from its mean. The film's value is the daylight that passes through flat grains which are much wider than the wavelength, averaged over all their orientations, for unpolarised light that falls face on. A single crystal 10 nm thick would pass 18 to 45%, depending on its orientation. A film whose grains are far smaller than its thickness would pass 30%, by Bruggeman's effective medium. We haven't tested either model of the grains against a measured film, and grains of a size between them can give a value outside both.", "The free electrons' plasma energy is 5.22 eV (4.7 across c and 6.1 along c). The plasmon is given for light polarised along c, where the crystal conducts best. That polarisation's ε₁ first rises through zero at 2.46 eV, but with an ε₂ of 3.2 that is too damped to count as a plasmon. With such a loss a zero counts only if its width is under a fifth of its energy, and this one's width is 0.69 eV. The lowest zero that is sharp, or has little loss, is the plasmon at 10.60 eV.", "Up to 8 eV, the mean ε₂ of the transitions between bands has a local peak of 22 at 1.8 eV. For light polarised along c, the ε₂ of the transitions between bands is already over 1 at 0.3 eV, the lowest energy that is looked at, so no onset is given. A clear window, in which it stays under 1 just above the plasmon, is looked for only where the plasmon lies under 5 eV.", "At 633 nm, by axis, ε is −9.3 + 26i across c and −5.6 + 2.4i along c. Depending on the polarisation, it reflects 65% across c and 76% along c, a contrast of 11 points.", "Between 0.5 and 5 eV, a small sphere of it in water absorbs with its most prominent peak at 2.11 eV, where its cross-section for each volume is 36 μm² per μm³ and ε is −3.5 + 2.6i for the polarisation that absorbs most. By 5 eV that cross-section has risen further, to 105. The sphere's plasmon needs ε₁ near −3.5 and a small ε₂.", "From 2.46 eV to 4.37 eV, ε₁ is negative for one polarisation and positive for another, and that is the widest of several such stretches. But to count as hyperbolic it has to be larger in size than ε₂ in both, and no such range is 0.05 eV wide. Within that stretch it comes nearest at 2.96 eV, where ε is −7.2 + 6.1i across c and 3.6 + 5.8i along c."]}, "run_times": {"this_property": ["r²SCAN single point with independent-particle optics (10 atoms, 252 k-points, 90 empty bands): 48 min on 4 vCPUs (AMD EPYC)."]}}